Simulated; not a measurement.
{"formula": "BaZn2O3", "space_group": "Immm", "property": "large polarons", "method": {"name": "r²SCAN, by Fröhlich's model and Feynman's solution of it, from the band masses, the Born charges and the vibrations at Γ", "program": "dft", "known_error": "In our tests on six simple semiconductors and halides, the electrons' coupling lay within 20% of the value that follows from measurements in five (listed by Devreese, arXiv:cond-mat/0004497) and was half of it in CuCl (whose measured phonon we took from memory), and holes, edges of d or f bands and compounds of Pb, Bi or Po weren't tested."}, "notes": ["Masses are in electron masses, at the polar phonons' energy from each band edge, and α is the Fröhlich coupling. The model leaves out short-range forces, which can trap a carrier whatever its α.", "Here k is in the reciprocal vectors of the cell that is given.", "The remaining notes are on the crystal's structure and ground state.", "The gap of an oxide of Zn, Cd, In or tetravalent Sn in r²SCAN is often half the real one."], "values": {"electron_frohlich_coupling": 1.7, "electron_polaron_binding_meV": 95, "electron_polaron_mass_m_e": 0.46, "hole_frohlich_coupling": 3.56, "hole_polaron_binding_meV": 202, "hole_polaron_mass_m_e": null, "mean_longitudinal_polar_phonon_meV": 54}, "structure": {"cell": {"a": 3.531, "b": 4.31, "c": 10.47}, "sites": [["Ba", "2a", 0, 0, 0], ["Zn", "4i", 0, 0, 0.3111], ["O", "2c", 0.5, 0.5, 0], ["O", "4j", 0.5, 0, 0.2146]], "relaxed_in": "r²SCAN", "starting_structure": "a calculated one from the Alexandria database"}, "ground_state": {"method": "r²SCAN", "program": "dft", "energy_above_hull_meV_per_atom": 23, "magnetic_order": "none"}, "notes_on_the_results": {"notes": ["ε∞ is 4.37 and ε₀ is 24.4, and 1/ε∞ − 1/ε₀, as a mean over directions, is 0.185. The longitudinal polar modes that screen most lie between 30 and 73 meV.", "Electrons, at Γ: the conductivity mass is 0.33, and α uses ⟨√m⟩² = 0.33. Summed over the polar modes, α is 1.70, and with a mean phonon of 54 meV the length √(ħ/2mω) is 14.6 Å. The polaron is bound by 94.7 meV, and its mass is 0.46.", "Holes, at the zone-boundary point k = (0.5, 0.5, 0): the conductivity mass is 1.0, and α uses ⟨√m⟩² = 1.5. Summed over the polar modes, α is 3.56, and with a mean phonon of 54 meV the length √(ħ/2mω) is 6.9 Å. The polaron is bound by 202 meV, and its mass is 3.5. With the band's anisotropy, the coupling adds to the polaron's mass, to first order, as α = 5.37 would in a round band. By direction and band, the masses run from about 0.38 to 7.7 or more, so one mass stands for them only roughly. The band is no ellipsoid, and by a rough estimate its warping could change the polaron's mass by over a fifth. So the polaron's mass counts as no value.", "Each band within 0.12 eV of an edge is calculated out to 0.4 Å⁻¹ from it, and interpolated smoothly between the calculated directions. The conductivity mass is from the carriers' mean squared speed in those bands, by Boltzmann's weights. Their kT is set to two fifths of the phonons' energy, so that a parabolic band's current would be carried at that energy.", "For the coupling and the range of masses, a band is taken as a parabola in each direction, which understates α and the polaron's mass where it flattens further out. Where it doesn't reach the phonons' energy, the parabola is fitted where it comes nearest to that, and is rough. In the coupling, a split-off band counts by its Boltzmann factor at 300 K, or is left out if it's over 0.04 eV away and flat in some direction. A polaron's mass is the conductivity mass times the factor that Feynman's whole solution gives for the ellipsoid that best fits its band."]}, "run_times": {"this_property": ["r²SCAN DFPT Γ-point phonons, permittivity and Born charges with their ground state (6 atoms, 200 k-points, further k-points of its own for the field's response): 15 s on 16 vCPUs (AMD EPYC).", "r²SCAN single point with band energies, 2 runs (6 atoms, 128 k-points): 8 s (bands at 56 k-points) and 8 s (bands at 91 k-points) on 4 vCPUs (AMD EPYC).", "Together these used 5.1 vCPU-minutes."]}}